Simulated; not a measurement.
{"formula": "CsSnI3", "space_group": "Pnma", "property": "relaxed structure and ground state", "method": {"name": "LDA", "program": "dft", "in_general": "The crystal is relaxed with density functional theory in a plane-wave PAW code, using LDA, the local density approximation, with spin. DFT starts from a learned potential's guess (PET-MAD or PET-OMat) where that lies near the starting structure, and from the starting structure too where the guess goes far. A few collinear magnetic orders are tried wherever a moment survives, and the relaxation keeps the starting symmetry unless such an order lowers it. All this is at 0 K, for perfectly ordered crystals, without zero-point energy, spin–orbit coupling, a Hubbard U or long-range dispersion forces.", "caveats": ["Spin–orbit coupling, which is left out, may narrow this gap. In our tests on 207 iodides, pooled over methods from PBE and r²SCAN to hybrids and G₀W₀, it took 0.2 eV off the gap in the median, and up to 0.5.", "Its PAW files were made for PBE, and in tests two programs' LDA formation energies typically differed by 0.01 eV per atom, and by 0.02 in oxides.", "Two forms have this group. This is the black perovskite, and the yellow form is calculated apart."]}, "values": {"volume_Å3_per_atom": 42.39, "density_g_per_cm3": 4.95, "formation_energy_eV_per_atom": -0.936, "band_gap_eV": 0.53, "least_direct_gap_eV": 0.53, "magnetic_order": "none"}, "structure": {"cell": {"a": 8.756, "b": 12.075, "c": 8.019}, "sites": [["Cs", "4c", 0.0843, 0.25, 0.5361], ["Sn", "4a", 0, 0, 0], ["I", "4c", 0.0007, 0.25, 0.0679], ["I", "8d", 0.1933, 0.534, 0.3166]], "relaxed_in": "LDA", "starting_structure": "a calculated one from the Materials Project", "before_relaxation": {"space_group": "Pnma", "cell": {"a": 8.678, "b": 12.624, "c": 8.73}, "sites": [["Cs", "4c", 0.005, 0.25, 0.4906], ["Sn", "4a", 0, 0, 0], ["I", "4c", 0.0004, 0.25, 0.0198], ["I", "8d", 0.2024, 0.5083, 0.2972]]}}, "notes_on_the_results": {"notes": ["Relaxed CsSnI₃: space group Pnma, 20 atoms in the primitive cell, 42.39 Å³ per atom, 4.95 g/cm³", "Neighbours: Cs has 9 I at 3.74 to 4.33 Å [1 more I at 5.18 Å]. Sn has 6 I (2 at 3.07, 2 at 3.08 and 2 at 3.09 Å) [SnI₆ octahedron, angles 86 to 94°]. I1 has 2 Sn at 3.07 Å (160° apart) and 3 Cs (1 at 3.74, 1 at 3.83 and 1 at 4.33 Å). I2 has 2 Sn at 3.08 and 3.09 Å (149° apart) and 3 Cs (1 at 3.76, 1 at 3.96 and 1 at 3.97 Å).", "DFT ends in this structure both from the starting structure and from a learned potential's guess.", "Formation energy: −0.936 eV per atom, from bcc Cs (space group Im-3m), white Sn (space group I4_1/amd; LDA puts this form 18 meV per atom lower than grey Sn) and solid I₂ (space group Cmce).", "Magnetism: no moments survive from a start with parallel spins.", "Band gap (LDA): 0.53 eV, direct, at Γ. Spin–orbit coupling, which is left out, may narrow this gap. In our tests on 207 iodides, pooled over methods from PBE and r²SCAN to hybrids and G₀W₀, it took 0.2 eV off the gap in the median, and up to 0.5."]}, "run_times": {"this_calculation": ["LDA single point, 2 runs (20 atoms, 18 k-points, spin-polarised): 2.2 min each on 4 vCPUs (Intel Xeon).", "LDA relaxation, 4 runs (20 atoms): from 16 s (24 k-points, 6 steps) to 34 s (24 k-points, 5 steps) on 16 vCPUs, summing to 92 s.", "LDA relaxation (20 atoms, 18 k-points, 2 steps): 64 s on 4 vCPUs (Intel Xeon).", "LDA single point with band energies (20 atoms, 36 k-points, bands at 52 k-points): 34 s on 16 vCPUs (Intel Xeon).", "LDA single point with band energies (20 atoms, 36 k-points, bands at 4 k-points): 65 s on 4 vCPUs (Intel Xeon).", "Together these used 60 vCPU-minutes."]}}